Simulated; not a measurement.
{"material": "amorphous B₅₄N₄₆ at 2.151 g/cm³", "family": "covalent amorphous films", "design": {"base": "B", "second": "N", "second_percent": 46, "third": null, "third_percent": 0, "fourth": null, "fourth_percent": 0, "packing": 61}, "nominal_atomic_percent": {"B": 54.0, "N": 46.0}, "method": "Learned potentials (NEPs) cooled 6 melts of about 100 atoms (starting temperature 4000 to 4400 K) at 8.8 to 560 K/ps, at the design's density. Of several coolings of each, the amorphous one of lowest energy was annealed by the learned potential PET-MAD. The amorphous ones were 4 from NEP89. r²SCAN+rVV10 then relaxed each glass's atoms at 0 K. Springs hindered gas molecules from forming while it was hot, and where there is Si they also hinder any O from bonding to C or H. The density is an input. So fast a quench leaves far more dangling bonds than a real film has, and the composition may really crystallise or unmix. VASP then calculated the cells in r²SCAN+rVV10 at one k-point, without spin. A cell counts as relaxed if no force is over 0.15 eV/Å. A learned potential proposes how the ions follow a strain or a field, and directions in which it slides are pinned. That can leave one cell's modulus a fifth too high. The moduli are Voigt's averages, an upper bound. Neighbours are counted within 0.4 Å of the sum of their covalent radii but not across four-membered rings, and their means are over the atoms other than hydrogen. The mean bond length averages each kind of bond's median, and leaves out bonds to hydrogen. The formation energy is from the elements' crystals and molecules, whose runs had their own cutoff and k-meshes, with no correction. The electrons' responses are plain r²SCAN's. The spectrum is of independent electrons on a finer mesh, with the empty bands raised by HSE06's shift. The index is at 633 nm, from ε∞ in a finite field, with that spectrum's dispersion. A defect's absorption can pull a cell's index below √ε∞.", "check_against_measurements": {"summary": "Against measurements on deposited films, at their measured densities, this method's mean error, and its root-mean-square error in a change, were: Young's modulus 15% high and 31% (9 cases, and 4 with no value); index 31% high and 76% (10 cases, and 7 with no value); dielectric constant κ 4% low and 23% (13 cases, and 1 with no value). Over amorphous materials of all sorts, they were 1% high and 2% for 50 bond lengths, and 1% high and 13% for 53 coordination numbers. The index did no better than predicting no change. No formation energy or thermal conductivity was compared.", "properties": {"Young's modulus": {"bar": "missed, with an error in a change of 31%, against a bar of 22% and 143% for predicting no change", "least_change_taken_as_resolved": "37%"}, "dielectric constant κ": {"bar": "missed, with an error in a change of 23%, against a bar of 15% and 40% for predicting no change", "least_change_taken_as_resolved": "27%"}, "mean bond length": {"bar": "missed, with an error in a change of 2.7% among films, against a bar of 2% and 22% for predicting no change", "least_change_taken_as_resolved": "4%"}, "mean coordination number": {"bar": "missed, with an error in a change of 13% (15% among films), against a bar of 10% and 69% for predicting no change", "least_change_taken_as_resolved": "17%"}}, "failed": {"refractive index": "an error in a change of 76%, against a bar of 3.5% and 18% for predicting no change"}}, "density_g_per_cm3": {"mean": 2.151, "standard_error": 0.0, "cells": 4}, "youngs_modulus_gpa": {"mean": 185.764, "standard_error": 7.612, "cells": 4}, "refractive_index": {"mean": 2.083, "standard_error": 0.074, "cells": 3}, "static_dielectric_constant": {"mean": 6.901, "standard_error": 0.731, "cells": 3}, "mean_coordination": {"mean": 3.12, "standard_error": 0.042, "cells": 4}, "mean_bond_length_angstrom": {"mean": 1.488, "standard_error": 0.006, "cells": 4}, "formation_energy_ev_per_atom": {"mean": -0.832, "standard_error": 0.021, "cells": 4}, "pressure_gpa": {"mean": -1.45, "standard_error": 1.173, "cells": 4}, "reuss_lower_bound_on_youngs_modulus_gpa": 147.752, "neighbours": {"B": {"B": {"number": 0.565, "median_distance_angstrom": 1.727}, "N": {"number": 2.606, "median_distance_angstrom": 1.463}}, "N": {"B": {"number": 3.06, "median_distance_angstrom": 1.463}}}, "notes_on_the_results": {"remarks": ["2 of the 6 melts ended with crystallites or stacked layers, and are left out.", "HSE06's highest filled and lowest empty levels at Γ, which may be a defect's, lie 2.03, 0.98, 1.37 eV apart in the cells. It puts the six levels on each side of the gap 0.78 eV further apart, on average, than r²SCAN does.", "The cells' own indices are 2.217, 2.003, 2.067.", "These cells' mean spectrum absorbs at the index's wavelength (α is about 40,000 cm⁻¹), so that figure is the real part."]}, "run_times": ["melt and quenches on learned NEPs in LAMMPS, and an anneal on PET-MAD-S 1.6, 6 runs (100 atoms): 4,622 to 5,473 s each on 4 vCPUs (AMD EPYC).", "r²SCAN+rVV10 relaxation in VASP, 4 runs (100 atoms): 237 to 685 s each on 16 vCPUs (AMD EPYC, Intel Xeon).", "r²SCAN response to a field in VASP, 3 runs (100 atoms): 553 to 1,779 s each on 16 vCPUs (AMD EPYC, Intel Xeon).", "r²SCAN+rVV10 force constants in VASP, 3 runs (100 atoms): 397 to 1,080 s each on 16 vCPUs (AMD EPYC, Intel Xeon).", "r²SCAN+rVV10 elastic constants in VASP, 4 runs (100 atoms): 661 to 858 s each on 16 vCPUs (AMD EPYC).", "HSE06 levels in VASP, 3 runs (100 atoms): 79 to 91 s each on 16 vCPUs (AMD EPYC).", "r²SCAN optical spectrum in VASP, 3 runs (100 atoms): 184 to 324 s each on 16 vCPUs (AMD EPYC, Intel Xeon).", "r²SCAN response to a field in VASP (again, by damped steps, as the Born charges had missed their sum rule), 2 runs (100 atoms): 1,712 to 5,246 s each on 16 vCPUs (AMD EPYC)."]}